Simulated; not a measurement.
{"formula": "HgZnTe2", "space_group": "Cm", "property": "phonon spectrum", "method": {"name": "harmonic phonons by finite displacements in r²SCAN+rVV10", "program": "The DFT code for the forces and phonopy 4.13 for the interpolation, with our own scripts for the force constants and sums", "known_error": "In our tests of r²SCAN on insulators without moments, the highest optical frequency at Γ, without any longitudinal shift, was typically 1.3% from the measured one (91 crystals) and the entropy at 298 K 1.2% (62), with nine in ten within about 6 and 4%, but one soft polar mode was 30% too low."}, "notes": ["The force constants are from frozen waves at 6 distinct wavevectors, on a superlattice that is at least 8 Å across.", "The LO–TO splitting is from Born charges and ε∞ found by perturbation theory with r²SCAN.", "The optical frequencies at Γ are without the shift of the longitudinal modes.", "The sums over the modes are given whether or not the crystal survives to each temperature, and leave out anharmonicity and thermal expansion.", "An instability between the calculated wavevectors could be missed, as could a weak one to a uniform strain.", "The Debye temperature is that of a Debye spectrum with the same mean frequency, and can lie far from the usual one, which rests on the sound waves.", "The dispersion's lines are in the reciprocal axes of the conventional cell, and run from Γ up to the wave that doubles the primitive cell. A point with * is interpolated, which is least sure for the lowest branches, and can make a real mode imaginary. At ζ = 0 the longitudinal modes have their shift for that direction. On a superlattice under 10 Å across, a low mode with * can be off by half or more, as one was in our test of HfVGe. Here the interpolation may well make the lowest modes too soft.", "Wavevectors q are in the reciprocal axes of the conventional cell.", "The values leave out spin–orbit coupling.", "The remaining notes are on the crystal's structure and ground state.", "The ground state's two gaps alone don't show whether spin–orbit coupling has inverted the bands.", "Without spin–orbit coupling, a narrow gap in r²SCAN+rVV10 of a compound of Sb, Te, Hg or Tl can be too wide as well as too narrow.", "With spin–orbit coupling a gap in r²SCAN+rVV10 is usually too narrow, unless the bands are inverted, so it needn't be nearer the real one than the gap without."], "caution": "Some of these results are doubtful; see the notes after them.", "structure": {"cell": {"a": 14.747, "b": 4.436, "c": 7.739, "beta": 99.67}, "sites": [["Hg", "2a", 0, 0, 0], ["Hg", "2a", 0.2449, 0, 0.7335], ["Zn", "2a", 0.4938, 0, 0.4837], ["Zn", "2a", 0.7486, 0, 0.2426], ["Te", "2a", 0.194, 0, 0.0683], ["Te", "2a", 0.4384, 0, 0.7892], ["Te", "2a", 0.6747, 0, 0.5302], ["Te", "2a", 0.9301, 0, 0.3169]], "relaxed_in": "r²SCAN+rVV10", "starting_structure": "a calculated one from the Alexandria database"}, "values": {"has_imaginary_modes": false, "highest_frequency_cm-1": 193, "optical_frequencies_at_gamma_cm-1": [18, 25, 31, 42, 44, 46, 93, 104, 118, 122, 127, 127, 131, 134, 145, 169, 170, 173, 173, 178, 182], "highest_longitudinal_frequency_at_gamma_cm-1": 193, "frequencies_at_zone_boundary_cm-1": {"q = (1, 0, 0)": [17, 19, 21, 23, 29, 33, 33, 38, 76, 77, 105, 116, 121, 127, 132, 134, 137, 141, 170, 172, 173, 175, 184, 186], "q = (1/2, 1/2, 1/2)": [20, 21, 23, 28, 35, 38, 55, 57, 95, 105, 114, 125, 129, 132, 137, 140, 143, 143, 166, 167, 169, 170, 178, 182], "q = (1, 0, 1/2)": [20, 22, 28, 32, 36, 42, 46, 46, 78, 86, 94, 102, 122, 127, 129, 132, 141, 143, 169, 172, 178, 179, 182, 183], "q = (0, 0, 1/2)": [21, 22, 26, 30, 37, 44, 46, 52, 59, 74, 100, 115, 122, 127, 129, 134, 138, 142, 169, 172, 173, 180, 181, 187], "q = (1/2, 1/2, 0)": [24, 26, 34, 38, 41, 47, 58, 59, 92, 106, 109, 118, 127, 129, 133, 136, 148, 148, 164, 167, 171, 172, 177, 181]}, "dispersion_cm-1": {"(ζ, 0, 0)": {"ζ = 0": [0, 0, 0, 18, 26, 31, 42, 44, 48, 93, 105, 118, 122, 127, 129, 132, 142, 145, 169, 171, 173, 173, 178, 193], "ζ = 1/4*": [8, 8, 18, 20, 25, 31, 40, 43, 47, 93, 105, 117, 122, 127, 128, 132, 142, 145, 169, 171, 173, 173, 179, 192], "ζ = 1/2*": [14, 15, 18, 24, 31, 34, 36, 42, 48, 93, 105, 116, 121, 127, 129, 133, 140, 143, 170, 172, 173, 174, 180, 191], "ζ = 3/4*": [17, 19, 20, 23, 30, 32, 35, 40, 62, 88, 105, 116, 121, 127, 131, 133, 139, 142, 170, 172, 173, 174, 182, 188], "ζ = 1": [17, 19, 21, 23, 29, 33, 33, 38, 76, 77, 105, 116, 121, 127, 132, 134, 137, 141, 170, 172, 173, 175, 184, 186]}, "(0, ζ, 0)": {"ζ = 0": [0, 0, 0, 18, 25, 33, 42, 44, 46, 93, 104, 118, 127, 127, 131, 132, 134, 145, 170, 171, 173, 178, 182, 185], "ζ = 1/4*": [20, 22, 26, 33, 38, 42, 46, 66, 67, 96, 107, 116, 126, 128, 131, 138, 141, 143, 166, 167, 174, 176, 181, 182], "ζ = 1/2*": [23, 25, 33, 36, 43, 49, 57, 59, 92, 106, 110, 118, 126, 130, 133, 136, 147, 149, 164, 167, 171, 173, 176, 181], "ζ = 3/4*": [18, 24, 27, 33, 34, 41, 58, 61, 83, 86, 106, 113, 126, 131, 132, 134, 141, 144, 166, 168, 175, 176, 180, 183], "ζ = 1": [17, 19, 21, 23, 29, 33, 33, 38, 76, 77, 105, 116, 121, 127, 132, 134, 137, 141, 170, 172, 173, 175, 184, 186]}, "(0, 0, ζ)": {"ζ = 0": [0, 0, 0, 18, 25, 31, 42, 44, 46, 96, 104, 118, 122, 127, 129, 132, 137, 145, 169, 172, 173, 177, 182, 186], "ζ = 1/8*": [7, 9, 18, 19, 28, 31, 42, 44, 46, 93, 104, 118, 122, 127, 129, 132, 137, 144, 169, 173, 173, 177, 182, 187], "ζ = 1/4*": [15, 16, 20, 32, 33, 35, 43, 45, 48, 87, 103, 117, 122, 127, 128, 134, 138, 142, 169, 172, 173, 178, 181, 187], "ζ = 3/8*": [20, 21, 22, 32, 36, 43, 46, 50, 52, 79, 101, 116, 122, 127, 128, 135, 138, 142, 169, 172, 173, 179, 181, 187], "ζ = 1/2": [21, 22, 26, 30, 37, 44, 46, 52, 59, 74, 100, 115, 122, 127, 129, 134, 138, 142, 169, 172, 173, 180, 181, 187]}}, "density_of_states": {"bin_width_cm-1": 10, "percent_of_modes": [0, 3, 11, 8, 6, 4, 3, 1, 2, 3, 5, 4, 8, 11, 6, 0, 7, 13, 5, 0]}, "mean_frequency_cm-1": 105, "mean_frequency_by_element_cm-1": {"Hg": 61, "Zn": 135, "Te": 113}, "debye_temperature_of_the_mean_frequency_K": 202, "widest_gap_cm-1": 15, "branch_groups": [{"branches": 18, "range_cm-1": [0, 149], "kinetic_energy_percent": {"Te": 54, "Hg": 33, "Zn": 13}}, {"branches": 6, "range_cm-1": [164, 193], "kinetic_energy_percent": {"Zn": 62, "Te": 38}}], "zero_point_energy_meV_per_atom": 19.6, "vibrational_free_energy_meV_per_atom": {"50 K": 17, "100 K": 8, "200 K": -24, "298 K": -68, "600 K": -247, "1000 K": -544}, "vibrational_entropy_J_per_K_mol_atoms": {"50 K": 11.2, "100 K": 22.8, "200 K": 38.1, "298 K": 47.6, "600 K": 64.8, "1000 K": 77.5}, "isochoric_heat_capacity_J_per_K_mol_atoms": {"50 K": 12.9, "100 K": 20.0, "200 K": 23.5, "298 K": 24.3, "600 K": 24.8, "1000 K": 24.9}, "isochoric_specific_heat_at_298_K_J_per_g_K": 0.186, "mean_on_site_force_constant_N_per_m": {"Hg": 67, "Zn": 82, "Te": 114}, "rms_displacement_along_one_axis_at_298_K_Å": null, "rms_displacement_along_one_axis_at_0_K_Å": null, "rms_displacement_by_axis_at_298_K_Å": null}, "ground_state": {"method": "r²SCAN+rVV10", "program": "dft", "energy_above_hull_meV_per_atom": 8, "magnetic_order": "none"}, "notes_on_the_results": {"notes": ["No mode is imaginary at the wavevectors that were calculated. Between them the interpolation dips to 8i cm⁻¹ in a few modes, which is probably its own error.", "The zone's boundary is listed only where a wave doubles the cell. The softest mode there has 73% of its kinetic energy on Hg and 27% on Te, and moves the atoms mostly along b. Hg moves furthest.", "The displacements are unsettled and may be far off, and the sums at 50 to 200 K are less sure than the rest, since they rest on the longest waves, which the interpolation makes too soft."]}, "run_times": {"this_property": ["r²SCAN+rVV10 single point, 131 runs: from 10 s (8 atoms, 288 k-points) to 90 s (16 atoms, 144 k-points) on 16 vCPUs, summing to 84 min.", "r²SCAN DFPT permittivity and Born charges with their ground state (8 atoms, 160 k-points, further k-points of its own for the field's response): 2.3 min on 16 vCPUs (AMD EPYC).", "phonopy, phonon spectrum and thermal properties from given force constants (8 atoms): 3 s on 4 vCPUs (Intel Xeon).", "phonopy, phonon density of states from given force constants (8 atoms): 2 s on 4 vCPUs (Intel Xeon).", "phonopy, phonon dispersion from given force constants (8 atoms): 2 s on 4 vCPUs (Intel Xeon).", "Together these used 23 vCPU-hours."]}}